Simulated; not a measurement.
{"formula": "EuOBr", "space_group": "P4/nmm", "property": "one free layer's structure and bands, and the energy to peel it off the crystal", "method": {"name": "r²SCAN+rVV10", "program": "dft", "known_error": "Layers with moments or a Hubbard U are all but untested against measurement, and in our tests of r²SCAN+rVV10 on others its exfoliation energies lay within the wide scatter of measurements for three crystals and 35% under the one measurement for a fourth, and of gapless layers only graphene has been compared, whose work function it put 0.3 eV too low."}, "notes": ["The layer's values leave out spin–orbit coupling.", "The free layer keeps the order of spins that it has within the crystal, and no other was tried.", "Without a Hubbard U, r²SCAN can turn an insulating oxide or halide with moments into a metal, so the real layer may have a gap.", "With f moments and little or no gap, the free layer can settle with other f orbitals filled than the crystal has, which isn't checked directly, and which probably made an exfoliation energy about 75% too large in one test.", "The shortest contact between the crystal's layers is Br–Br.", "The layer was relaxed with about 14 Å of vacuum between its images, keeping its symmetry, and wasn't tested for distortions or unstable vibrations. Its cell is converged to about 0.3% by its stress, with any steps made between relaxations in fixed cells.", "The space group and the ground state are the bulk crystal's, as are the sizes of the errors in the later notes, though their warnings about the method hold for the layer too.", "The remaining notes are on the crystal's structure and ground state.", "r²SCAN can make the volume of a compound of divalent Eu 5% too small. It also binds trivalent Eu too weakly, by about 0.6 eV for each Eu atom beyond its usual error, in our test against measurement."], "caution": "The crystal's structure or ground state is in some doubt; see the notes after the results.", "structure": {"free_layer": {"layer_group_in_its_standard_setting": "p4/nmm", "cell": {"a": 3.869, "b": 3.869, "gamma": 90.0}, "columns": ["element", "x", "y", "height_Å", "moment_within_its_sphere_μB"], "atoms": [["Eu", 0.5, 0.5, -1.208, 5.98], ["Eu", 0.0, 0.0, 1.208, 5.98], ["O", 0.0, 0.5, 0.0, -0.16], ["O", 0.5, 0.0, 0.0, -0.16], ["Br", 0.0, 0.0, -2.836, -0.03], ["Br", 0.5, 0.5, 2.836, -0.03]], "relaxed_in": "r²SCAN+rVV10"}, "bulk_crystal": {"origin_choice": 2, "cell": {"a": 3.898, "c": 8.072}, "sites": [["Eu", "2c", 0.25, 0.25, 0.1483], ["O", "2a", 0.75, 0.25, 0], ["Br", "2c", 0.25, 0.25, 0.656]], "relaxed_in": "r²SCAN+rVV10", "starting_structure": "a measured one from the Crystallography Open Database"}}, "values": {"exfoliation_energy_meV_per_Å2": 19.4, "exfoliation_energy_meV_per_atom": 49, "layer_band_gap_eV": 0.0, "layer_gap_of_one_spin_eV": 4.49, "layer_work_function_eV": 7.03, "layer_magnetic_order": "ferromagnetic", "layer_net_moment_μB_per_formula_unit": 6.0, "layer_thickness_between_outermost_nuclei_Å": 5.67, "layer_strain_when_freed_percent": -0.8, "layer_spacing_in_the_crystal_Å": 8.07, "shortest_contact_between_layers_Å": 3.73}, "ground_state": {"method": "r²SCAN+rVV10", "program": "dft", "energy_above_hull_meV_per_atom": 0, "magnetic_order": "ferromagnetic", "kind_of_order_is_decided_in_this_method": false}, "notes_on_the_results": {"notes": ["The layer's bands touch or nearly do, so in this method any gap is under 0.05 eV.", "Those are one spin's bands, and the other spin has a gap.", "The remaining notes are on the crystal's structure and ground state.", "Its Eu has a moment of about 6 μB, which marks it as trivalent, or nearly so. The real trivalent ion has no moment in its ground state, since its orbital moment, which is left out here, cancels its spin. r²SCAN+rVV10 also puts its one empty majority-spin 4f level at or just above the Fermi level, which closes any real gap or makes it far too narrow.", "The magnetic order is undecided, since the lowest states are too close to rank with confidence.", "r²SCAN puts europium's filled 4f states too high, which often closes a gap, and then makes its magnetic order unreliable. In that functional the crystal's electrons nearly fill whole bands, so the real one may well be a semiconductor.", "r²SCAN+rVV10 can choose the wrong magnetic order in a metal."]}, "run_times": {"this_property": ["r²SCAN+rVV10 single point, 2 runs (6 atoms, 1,764 k-points, spin-polarised): 15 to 33 s each on 16 vCPUs (AMD EPYC).", "r²SCAN+rVV10 single point, 2 runs (6 atoms, 196 k-points, spin-polarised, cell with vacuum): 24 to 30 s each on 4 vCPUs (AMD EPYC).", "r²SCAN+rVV10 relaxation in a fixed cell, 3 runs (6 atoms, 196 k-points, spin-polarised, cell with vacuum, 4 steps): 12 to 16 s each on 16 vCPUs (AMD EPYC), summing to 41 s.", "r²SCAN+rVV10 single point with band energies, 4 runs (6 atoms, 196 k-points, spin-polarised, cell with vacuum): from 11 s (bands at 43 k-points) to 25 s (bands at 284 k-points) on 16 vCPUs (AMD EPYC), summing to 71 s.", "r²SCAN+rVV10 single point with band energies (6 atoms, 196 k-points, bands at 11 k-points, spin-polarised, cell with vacuum): 32 s on 4 vCPUs (AMD EPYC).", "Together these used 48 vCPU-minutes."]}}